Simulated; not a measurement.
{"property": "XPS core-level shifts at a defect", "host": "wurtzite AlN", "formula": "AlN", "space_group": "P6_3mc", "defect": "Hf on a site of Al next to Zn on a site of Al", "symbol": "Hf_Al–Zn_Al(0)", "charge": 0, "series": ["Core-level shifts of Zn in wurtzite AlN", "Core-level shifts of Hf in wurtzite AlN", "Core-level shifts of the host's atoms around a guest on a site of Al next to Zn on a site of Al in wurtzite AlN"], "method": "Every value is calculated by DFT, and not measured, in the plane-wave PAW program VASP 6.6.1. The cell has 160 sites, on a lattice from r²SCAN in our DFT code, with one mean-value k-point, a cutoff of 410 eV, a finer grid for the density than usual and the PAW files Al_GW, Hf_sv_GW, N and Zn. The start is the lowest state of this charge in an earlier search of many sites, shapes and spins, in r²SCAN and HSE06. Its relaxation is in the meta-GGA r²SCAN, as a closed shell. That state's bonds, charges and core levels are used to choose at most three atoms, within 5.5 Å of the defect. On that structure, r²SCAN, the screened hybrid HSE06 and the GGA PBEsol give each one's binding energy as the difference of two total energies (ΔSCF), without and with a whole core hole. Its electron leaves the cell, the valence electrons relax, and the atoms and the other core electrons are held. The hole has no spin, and there is no spin–orbit coupling. Such an energy holds a constant of the PAW file, so only its shift is given, from a reference in the same supercell. Our own code aligns each cell with the perfect one by its far atoms' core levels, and takes out the potential of a charged defect's images, as Kumagai and Oba's point charges (Phys. Rev. B 89, 195205) in the crystal's calculated static permittivity. Bader charges are from critic2, with the smooth valence density summed in the whole density's basins, so they can differ from all-electron ones. The warm-ups start from neutral atoms' density, which in a charged cell draws a harmless warning from VASP's mixer (BRMIX).", "definitions": "A positive shift is to a higher binding energy. It's that between two peaks of one sample, with one Fermi level, in the limit of few defects. A defect that moves the Fermi level also moves all the peaks together, which isn't counted. A charged defect's own potential is counted, with no screening by free carriers or by a nearby defect of the other sign. The initial-state part is from the Kohn–Sham core level in the ground state, and the screening part is the rest, which is negative where the electrons screen the hole better than at the reference. The final state is the one that an SCF with a closed shell reached, and there are no satellites, widths or intensities. Few atoms lie beside a dilute defect, so a shift doesn't show that its peak could be seen. A small v is a vacancy.", "lab_check": "This method missed its lab check, whose mark was a mean miss of 25%. On 36 shifts of a host's atom with one or two known bonds changed, r²SCAN's mean miss was 0.63 eV, or 56% of the measured shifts' mean size (59% in HSE06 and 52% in PBEsol). Of the 34 that were measured at 0.3 eV or more, it gave 33 the right sign and 1 almost no shift, but it gave the smaller shift of Si–H in silicon the wrong sign. All are lines of O, C, Si, Ge or As, so no metal's line was checked, and none was measured at a lone defect in a bulk crystal. They are of the same bond at a surface, at an interface or in a film, where its strain, screening and charge differ. Our shift was too large in 13 of the 14 where our defect was charged (mostly O–H), and too small in 15 of the 22 where it was neutral. On 6 shifts between two forms of a guest, mostly in heavily doped or implanted samples, r²SCAN's mean miss was 2.55 eV (89%), with every sign right. Most of that miss is from two shifts in SiO₂ between forms of opposite charge, which it made about 2.5 times too large.", "known_error": "In our tests in r²SCAN, a cell about twice as large moved 35 shifts at 16 charged defects by a mean 0.02 eV (1.5% of their mean size) and at most 0.08, and 12 shifts at 6 neutral ones by a mean 0.04 eV (6%) and at most 0.15, at a deep defect in silicon. A cutoff of 600 eV with harder PAW files for the light elements moved 20 shifts by a mean 0.01 eV (0.7%). Like atoms' core levels in the perfect cells differ by up to 0.04 eV, and mostly by under 0.01, so a shift of under 0.1 eV means little. Searching 61 defects again, with three times the random moves, found a lower state at 7 of their 183 stable charges (4%).", "notes": ["In our tests on a few gas molecules, this PAW file for Hf, with its frozen core, made Hf 4f shifts from the HfO₂ molecule's line about 0.3 eV (19%) larger than all-electron ΔSCF's in PySCF."], "lines": [{"line": "Zn 2p", "atom": "Zn1", "which": "the defect's own Zn", "neighbours_in_r²SCAN": "4 N at 2.01 to 2.06 Å", "Bader_charge_in_r²SCAN_e": 1.08, "against": "the line of Zn_Al(-1) in the same crystal", "shift_eV": {"r²SCAN": 0.63, "HSE06": 0.63, "PBEsol": 0.61}, "agreement_between_methods": "The three methods agree on the sign. They span 0.02 eV, or 3% of their mean size.", "parts_in_r²SCAN_eV": {"initial_state": 0.69, "screening": -0.06}, "alignment_and_images_included_in_r²SCAN_eV": 0.48, "reference_sites_in_r²SCAN": [{"neighbours": "4 N at 2.02 to 2.03 Å", "Bader_charge_e": 1.08}]}, {"line": "Hf 4f", "atom": "Hf2", "which": "the defect's own Hf", "neighbours_in_r²SCAN": "4 N at 2.00 to 2.04 Å", "Bader_charge_in_r²SCAN_e": 2.24, "against": "the line of Hf_Al(+1) in the same crystal", "shift_eV": {"r²SCAN": -0.68, "HSE06": -0.68, "PBEsol": -0.66}, "agreement_between_methods": "The three methods agree on the sign. They span 0.02 eV, or 3% of their mean size.", "parts_in_r²SCAN_eV": {"initial_state": -0.67, "screening": -0.01}, "alignment_and_images_included_in_r²SCAN_eV": -0.46, "reference_sites_in_r²SCAN": [{"neighbours": "5 N at 2.02 to 2.92 Å", "Bader_charge_e": 2.25}]}, {"line": "N 1s", "atom": "N3", "which": "the N whose bonds the defect changes most, or one of several such, which is on or near a site of its own, 2.0 Å from the nearest part of the defect", "neighbours_in_r²SCAN": "2 Al at 1.86 Å, 1 Hf at 2.00 Å and 1 Zn at 2.06 Å", "Bader_charge_in_r²SCAN_e": -2.03, "against": "the line of N in the perfect crystal", "shift_eV": {"r²SCAN": -0.22, "HSE06": -0.2, "PBEsol": -0.17}, "agreement_between_methods": "The three methods agree on the sign. They span 0.05 eV, or 25% of their mean size.", "parts_in_r²SCAN_eV": {"initial_state": 0.09, "screening": -0.31}, "alignment_and_images_included_in_r²SCAN_eV": 0.03, "reference_sites_in_r²SCAN": [{"neighbours": "4 Al at 1.89 to 1.90 Å", "Bader_charge_e": -2.41}]}], "structure_in_r²SCAN": {"shape": "One Zn lies on a 4-fold site of Al, with 4 N at 2.01 to 2.06 Å. One Hf lies on a 4-fold site of Al, with 4 N at 2.00 to 2.04 Å. Those two atoms are 3.17 Å apart.", "largest_force_eV_per_Å": 0.02, "triplet_above_the_closed_shell_at_this_structure_and_k_point_eV": 5.14, "nearest_and_most_shifted_atoms": {"columns": "atom, x, y and z (Å from the defect's middle), Bader charge (e), and initial-state shift (eV; Al 2p, Hf 4f, N 1s and Zn 2p) from its own site in the perfect crystal, or for one of the defect's own atoms from its reference", "rows": ["Zn1 -0.788 -0.458 1.295 +1.08 +0.69", "Hf2 0.789 0.458 -1.294 +2.24 -0.67", "N3 0.917 0.530 0.698 -2.03 +0.09", "N4 -0.748 -0.433 3.299 -2.25 -0.40", "N5 -2.402 0.523 0.612 -2.25 -0.42", "N6 -0.751 -2.347 0.611 -2.25 -0.41", "N7 2.478 -0.509 -1.885 -2.20 +0.34", "N8 0.801 2.407 -1.884 -2.21 +0.33", "N9 -0.897 -0.519 -1.890 -2.21 +0.20", "N10 0.798 0.462 -4.255 -2.41 +0.49", "Al11 -0.747 -2.225 3.754 +2.41 -0.23", "Al12 -2.298 0.466 3.753 +2.41 -0.25", "Al13 -3.858 -0.425 1.248 +2.41 -0.25", "Al14 0.802 0.464 3.754 +2.42 -0.20", "Al15 -2.300 -3.133 1.246 +2.41 -0.24", "Al16 -0.803 -0.464 -3.782 +2.41 +0.16", "Al17 0.802 0.465 -6.203 +2.41 +0.26"]}, "references": {"Hf_Al(+1)": "One Hf lies on a 4-fold site of Al, with 5 N at 2.02 to 2.92 Å.", "Zn_Al(-1)": "One Zn lies on a 4-fold site of Al, with 4 N at 2.02 to 2.03 Å."}, "primitive_cell_Å": ["3.1071 0.0000 0.0000", "-1.5536 2.6908 0.0000", "0.0000 0.0000 4.9789"], "supercell_matrix": [[-4, 0, 0], [1, -2, 2], [2, 5, 0]], "nearest_image_Å": 12.4}, "run_times": ["r²SCAN relaxation in VASP, with core levels and a triplet's single point, 3 runs (160 atoms): 300 to 1,010 s each on 16 vCPUs (AMD EPYC, Intel Xeon).", "r²SCAN relaxation of the perfect cell in VASP, with core levels (160 atoms): 212 s on 16 vCPUs (AMD EPYC).", "r²SCAN single point in VASP, and its Bader charges in critic2, 4 runs (160 atoms): 246 to 424 s each on 16 vCPUs (AMD EPYC).", "r²SCAN single points without a core hole and with each, in VASP, from a semilocal warm-up, 4 runs (160 atoms): 349 to 1,352 s each on 16 vCPUs (AMD EPYC, Intel Xeon).", "HSE06 single point without a core hole, in VASP, from a semilocal warm-up, 4 runs (160 atoms): 420 to 705 s each on 16 vCPUs (AMD EPYC, Intel Xeon).", "HSE06 single point with a core hole, in VASP, from a semilocal warm-up, 6 runs (160 atoms): 332 to 876 s each on 16 vCPUs (AMD EPYC, Intel Xeon).", "PBEsol single points without a core hole and with each, in VASP, from a semilocal warm-up, 4 runs (160 atoms): 110 to 445 s each on 16 vCPUs (AMD EPYC, Intel Xeon).", "PBEsol single point without a core hole, in VASP, from a semilocal warm-up (160 atoms): 184 s on 16 vCPUs (AMD EPYC)."]}